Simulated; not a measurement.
{"property": "formation energy and charge levels of a defect in a 2D semiconductor or insulator", "host": "monolayer SnS (puckered)", "formula": "SnS", "defect": "an adatom of S", "symbol": "S_ad", "series": ["Adatoms on monolayer SnS, with what is put in changing", "Monolayers with S as an adatom, with the host changing"], "method": "Plane-wave PAW DFT in our DFT code, on a free-standing monolayer that repeats only in its plane, with no symmetry and no vibrations. r²SCAN+rVV10 made 99 rough relaxations in a cell of 48 sites at one k-point, from different sites, remade bonds, random moves and net spins, and from the lowest neutral shapes among 120 relaxations in the learned potential PET-MAD and in another. r²SCAN+rVV10 relaxed the lowest few at each charge in the main cell of 100 sites at Γ, and HSE06, which has no dispersion here, relaxed the lowest few of those, and each charge's shape at the next. r²SCAN+rVV10 also tried HSE06's lowest. rev-vdW-DF2 relaxed only r²SCAN+rVV10's lowest, or failing that HSE06's. Each of these three functionals has its own lattice, which is held. Forces were brought under 0.025 eV/Å. The charges from −2 to +2 were tried. The screened hybrid is a single point on HSE06's structure. It is r²SCAN with a share of exact exchange that follows the sheet's calculated screening, from 10% at short range to 100% at long range. Spin–orbit coupling is only in the values that name it, which are single points with any moment along the normal. Each listed charge's lowest state in the main cell was tested by our DFT code's search for lower electronic states. A charged cell is corrected to a lone defect by our own form of the dielectric-slab correction (after Komsa and others, Phys. Rev. X 4, 031044), with r²SCAN+rVV10's static polarisabilities and the far atoms' potentials.", "lab_check_and_known_error": "This kind missed its lab check for levels, sites and ionisation energies, and passed it for the type of doping. The levels were measured by tunnelling in Mo and W dichalcogenides on substrates, while these sheets are free, and are themselves uncertain by 0.1 to 0.35 eV. With spin–orbit shifts added, HSE06's one-electron levels missed 21 measured depths by 0.30 eV on average (14% of the gap, against a mark of 10%), mostly by being shallower, and ordered 87% of clearly different pairs rightly. Its charge transition levels missed 12 by 0.29 eV (15%), the screened hybrid's by 0.27 (14%), and both ordered only 55% rightly. HSE06 had the measured type of doping in 24 of 26 cases, and the site, shape or spin in 10 of 14, some of them measured on thicker crystals, and two hosts' ionisation energies missed by 3% on average. Before doubtful measurements were set aside those were 25 of 29, 10 of 15 and, for three hosts, 6%. No formation energy was checked against a measurement. In r²SCAN+rVV10, and mostly in Mo and W dichalcogenides, a cell about twice as large moved formation energies and levels by 0.02 eV on average (under 1% of the mean energy or gap), though a shallow carrier's can move by 0.2. In that functional VASP repeated 49 formation energies to 0.02 eV on average (0.7% of their mean size), and 99 levels to under 0.01 eV (0.3% of the gap). In 59 cases from across this kind, a search with three times the starts found an HSE06 state that was over 0.1 eV lower (4% of a typical gap) at 10 of 195 charges, by up to 0.85 eV, though at none in a Mo or W dichalcogenide.", "definitions": "A defect counts as named while its guests stay near their sites and no other atom leaves its own by most of a bond. Other defects of the same atoms, such as swaps, weren't searched in full. Charge transition levels are thermodynamic, between the lowest shapes and spins found at each charge, and include the weakly screened energy of charging a sheet in vacuum. Of the band gaps, only the screened hybrid's and G₀W₀'s have that energy too, so a level just beyond another method's edge (a negative depth) can be inside a free sheet's gap. The screened hybrid's depths can be a few tenths of an eV too large, as its gap is mostly wider than G₀W₀'s and lacks spin–orbit coupling. A substrate or a dielectric would narrow the gap, and make donors and acceptors shallower. A carrier spreads over the cell if its mean weight on the outer half of the atoms is over 60% of that on all. A charge that is only such a carrier isn't counted, and a method that doesn't hold a charge has no value for its levels. A defect that is positive at mid-gap acts as a donor, and one that is negative as an acceptor, while a neutral one may still be a deep trap. There two charges are given where a level lies within 0.1 eV, and a neutral defect's spread carrier counts as given up. The screening length is 2π times the in-plane polarisability. One-electron levels are Kohn–Sham eigenvalues above that method's valence band, aligned by the far atoms with no charge correction. They're among the ten bands on either side of the last filled one, less those that spread over the cell. Without spin or spin–orbit coupling each holds two electrons. HSE06's solid reservoirs have r²SCAN+rVV10's cells, which are scaled to its own minimum unless they hold layers, chains or molecules. In a limit that is rich in one of the host's elements, the monolayer sets the other's, and no further compound is considered. A method in which the monolayer is unstable against its elements has no such limits. Heights count from the bent sheet, and nearest atoms are in Å from the defect's middle, with z along the normal. Moments are Hirshfeld's. A small v is a vacancy.", "notes": ["S_ad(+2) fits the model of its charge poorly, so its correction is less sure.", "S_ad(+1) is counted, in r²SCAN+rVV10 and the runs that start from it, with another shape. There: One Sn lies 0.96 Å outwards and 1.06 Å sideways from a site of Sn, with 3 S at 2.57 and 2.61 (×2) Å. From it, that site's other neighbours are 1 S at 3.77 Å. One S lies 1.87 Å beyond the sheet's outer plane of atoms, bridging two atoms, with 2 Sn at 2.35 and 2.57 Å."], "host_values": {"lattice_constants_Å": {"HSE06": [3.965, 4.439], "r²SCAN+rVV10": [3.959, 4.353], "rev-vdW-DF2": [4.053, 4.243]}, "bonds_in_HSE06_Å": {"Sn–S": [2.57, 2.66]}, "band_gap_eV": {"HSE06": 2.23, "screened hybrid": 3.08, "r²SCAN+rVV10": 1.87, "rev-vdW-DF2": 1.51, "r²SCAN+rVV10 with spin–orbit coupling": 1.79, "G₀W₀ from r²SCAN, on HSE06's structure": 3.07}, "valence_band_from_the_vacuum_eV": {"HSE06": -5.21, "screened hybrid": -5.67, "r²SCAN+rVV10": -4.95, "rev-vdW-DF2": -4.79, "r²SCAN+rVV10 with spin–orbit coupling": -4.96}, "static_screening_length_in_r²SCAN+rVV10_Å": 79.6, "carriers_trapped_by_the_perfect_sheet": {"about": "In the same cells and methods, the sheet with no defect was searched for a pair of holes or of electrons that traps itself, from joined atoms and broken bonds, and in HSE06 for a single carrier, from a few distortions. A positive depth means that they are lower trapped than in the band, and a negative one that the state is metastable. No barrier to trapping was calculated, and none of this was checked against a measurement.", "states": [{"carriers": "an electron", "structure_in_HSE06": "Of the host's atoms, these have drawn together: S–Sn from 3.37 to 2.67 Å. Of the host's atoms, these have drawn apart: S–Sn from 2.66 to 3.12 Å, S–Sn from 2.66 to 3.15 Å and S–Sn from 2.66 to 3.26 Å. The sheet bends by 0.3 Å across the cell. The largest moment is 0.31 μB, on Sn.", "transition": "(0/-1)", "below_the_conduction_band_eV": {"HSE06": -0.44, "screened hybrid": -0.01}}, {"carriers": "two electrons", "structure_in_HSE06": "Of the host's atoms, these have drawn together: S–Sn from 3.37 to 2.61 Å, S–Sn from 3.37 to 2.69 Å, S–Sn from 3.37 to 2.75 Å and Sn–Sn from 4.16 to 3.01 Å. Of the host's atoms, these have drawn apart: S–Sn from 2.66 to 3.18 Å, S–Sn from 2.66 to 3.24 Å and S–Sn from 2.66 to 3.52 Å. The sheet bends by 0.4 Å across the cell.", "transition": "(0/-2)", "below_the_conduction_band_eV": {"HSE06": -0.16, "screened hybrid": 0.28, "r²SCAN+rVV10": -0.3}}, {"carriers": "a hole", "structure_in_HSE06": "No bond is made or broken. The sheet bends by 0.2 Å across the cell. The largest moment is 0.32 μB, on Sn.", "transition": "(+1/0)", "above_the_valence_band_eV": {"HSE06": -0.15, "screened hybrid": 0.23}}, {"carriers": "two holes", "structure_in_HSE06": "Of the host's atoms, these have drawn together: S–Sn from 3.37 to 2.60 Å (×2). Of the host's atoms, these have drawn apart: S–Sn from 2.66 to 3.47 Å (×2). The sheet bends by 0.5 Å across the cell.", "transition": "(+2/0)", "above_the_valence_band_eV": {"HSE06": -0.08, "screened hybrid": 0.26, "r²SCAN+rVV10": -0.36}}]}, "formation_energy_eV_per_formula_unit": {"HSE06": -0.82, "r²SCAN+rVV10": -0.77, "rev-vdW-DF2": -0.83}}, "formation_energy_when_neutral_eV": {"from α-S": {"HSE06": 0.28, "r²SCAN+rVV10": 0.27, "rev-vdW-DF2": 0.5}, "Sn-rich": {"HSE06": 1.09, "r²SCAN+rVV10": 1.04, "rev-vdW-DF2": 1.34}, "S-rich": {"HSE06": 0.28, "r²SCAN+rVV10": 0.27, "rev-vdW-DF2": 0.5}}, "energy_released_as_the_free_neutral_atom_joins_the_sheet_eV": {"HSE06": 2.55, "r²SCAN+rVV10": 2.8, "rev-vdW-DF2": 2.65}, "charge_with_the_Fermi_level_at_mid_gap": {"HSE06": "0", "screened hybrid": "0", "r²SCAN+rVV10": "0", "rev-vdW-DF2": "0"}, "charges_stable_within_the_gap": {"HSE06": [2, 0, -2], "screened hybrid": [2, 0, -2]}, "charge_transition_levels": [{"transition": "(+2/+1)", "from_the_vacuum_eV": {"HSE06": -4.92, "screened hybrid": -5.11, "r²SCAN+rVV10": -5.19, "r²SCAN+rVV10 with spin–orbit coupling": -5.2}, "above_the_valence_band_eV": {"HSE06": 0.29, "screened hybrid": 0.56, "r²SCAN+rVV10": -0.23, "r²SCAN+rVV10 with spin–orbit coupling": -0.24}, "below_the_conduction_band_eV": {"HSE06": 1.94, "screened hybrid": 2.52, "r²SCAN+rVV10": 2.1, "r²SCAN+rVV10 with spin–orbit coupling": 2.02}, "notes_on_the_results": {"caution": ["At the charge +1, r²SCAN+rVV10 has another shape or spin than HSE06, and rev-vdW-DF2 starts from that. In HSE06 the charge +1 is never the lowest (negative U)."]}}, {"transition": "(+1/0)", "caution": "Some of these results are doubtful; see the notes after them.", "from_the_vacuum_eV": {"HSE06": -5.1, "screened hybrid": -5.21, "r²SCAN+rVV10": -5.1, "r²SCAN+rVV10 with spin–orbit coupling": -5.11}, "above_the_valence_band_eV": {"HSE06": 0.11, "screened hybrid": 0.46, "r²SCAN+rVV10": -0.14, "r²SCAN+rVV10 with spin–orbit coupling": -0.14}, "below_the_conduction_band_eV": {"HSE06": 2.12, "screened hybrid": 2.63, "r²SCAN+rVV10": 2.01, "r²SCAN+rVV10 with spin–orbit coupling": 1.93}, "notes_on_the_results": {"caution": ["In HSE06 the perfect sheet's own level for trapped holes is deeper than this one or within 0.2 eV of it, so in this step the defect holds them little better, if at all. At the charge +1, r²SCAN+rVV10 has another shape or spin than HSE06, and rev-vdW-DF2 starts from that. In HSE06 the charge +1 is never the lowest (negative U)."]}}, {"transition": "(0/-1)", "from_the_vacuum_eV": {"HSE06": -3.35, "screened hybrid": -3.39, "r²SCAN+rVV10": -3.45, "rev-vdW-DF2": -3.62, "r²SCAN+rVV10 with spin–orbit coupling": -3.46}, "above_the_valence_band_eV": {"HSE06": 1.86, "screened hybrid": 2.28, "r²SCAN+rVV10": 1.51, "rev-vdW-DF2": 1.17, "r²SCAN+rVV10 with spin–orbit coupling": 1.51}, "below_the_conduction_band_eV": {"HSE06": 0.37, "screened hybrid": 0.8, "r²SCAN+rVV10": 0.36, "rev-vdW-DF2": 0.34, "r²SCAN+rVV10 with spin–orbit coupling": 0.28}, "notes_on_the_results": {"caution": ["In HSE06 the charge -1 is never the lowest (negative U)."]}}, {"transition": "(-1/-2)", "from_the_vacuum_eV": {"HSE06": -3.44, "screened hybrid": -3.44, "r²SCAN+rVV10": -3.42, "rev-vdW-DF2": -3.61, "r²SCAN+rVV10 with spin–orbit coupling": -3.42}, "above_the_valence_band_eV": {"HSE06": 1.77, "screened hybrid": 2.24, "r²SCAN+rVV10": 1.54, "rev-vdW-DF2": 1.18, "r²SCAN+rVV10 with spin–orbit coupling": 1.54}, "below_the_conduction_band_eV": {"HSE06": 0.46, "screened hybrid": 0.85, "r²SCAN+rVV10": 0.33, "rev-vdW-DF2": 0.33, "r²SCAN+rVV10 with spin–orbit coupling": 0.25}, "notes_on_the_results": {"caution": ["In HSE06 the charge -1 is never the lowest (negative U)."]}}, {"transition": "(+2/0)", "from_the_vacuum_eV": {"HSE06": -5.01, "screened hybrid": -5.16, "r²SCAN+rVV10": -5.14, "rev-vdW-DF2": -5.11, "r²SCAN+rVV10 with spin–orbit coupling": -5.15}, "above_the_valence_band_eV": {"HSE06": 0.2, "screened hybrid": 0.51, "r²SCAN+rVV10": -0.19, "rev-vdW-DF2": -0.32, "r²SCAN+rVV10 with spin–orbit coupling": -0.19}, "below_the_conduction_band_eV": {"HSE06": 2.03, "screened hybrid": 2.57, "r²SCAN+rVV10": 2.06, "rev-vdW-DF2": 1.83, "r²SCAN+rVV10 with spin–orbit coupling": 1.97}}, {"transition": "(0/-2)", "from_the_vacuum_eV": {"HSE06": -3.4, "screened hybrid": -3.41, "r²SCAN+rVV10": -3.43, "rev-vdW-DF2": -3.62, "r²SCAN+rVV10 with spin–orbit coupling": -3.44}, "above_the_valence_band_eV": {"HSE06": 1.81, "screened hybrid": 2.26, "r²SCAN+rVV10": 1.52, "rev-vdW-DF2": 1.17, "r²SCAN+rVV10 with spin–orbit coupling": 1.52}, "below_the_conduction_band_eV": {"HSE06": 0.42, "screened hybrid": 0.82, "r²SCAN+rVV10": 0.35, "rev-vdW-DF2": 0.33, "r²SCAN+rVV10 with spin–orbit coupling": 0.26}}], "agreement_of_the_methods": "HSE06, r²SCAN+rVV10 and rev-vdW-DF2 agree on the sign of the formation energy from the elements, and span 0.23 eV, or 46% of the largest. HSE06, screened hybrid, r²SCAN+rVV10 and rev-vdW-DF2 agree on its charge at mid-gap. From the vacuum, the 3 functionals' (+2/+1) levels span 0.27 eV, or 12% of HSE06's gap. From the vacuum, the 3 functionals' (+1/0) levels span 0.11 eV, or 5% of HSE06's gap. From the vacuum, the 4 functionals' (0/-1) levels span 0.27 eV, or 12% of HSE06's gap. From the vacuum, the 4 functionals' (-1/-2) levels span 0.19 eV, or 9% of HSE06's gap. From the vacuum, the 4 functionals' (+2/0) levels span 0.15 eV, or 7% of HSE06's gap. From the vacuum, the 4 functionals' (0/-2) levels span 0.22 eV, or 10% of HSE06's gap.", "states": [{"charge": 2, "method": "HSE06", "net_spin_μB": 0, "structure": "One Sn lies 1.20 Å outwards and 1.33 Å sideways from a site of Sn, with 3 S at 2.54 and 2.62 (×2) Å. One S lies 0.82 Å outwards and 0.74 Å sideways from a site of S, with 2 Sn at 2.34 and 2.66 Å. One S lies 1.87 Å beyond the sheet's outer plane of atoms, in line with a site of S on the sheet's far side along the normal, with 2 Sn at 2.34 and 2.54 Å. Those two sites are 2.57 Å apart. Of the host's atoms, these have drawn together: S–Sn from 3.37 to 2.47 Å and S–Sn from 3.37 to 2.76 Å. Of the host's atoms, these have drawn apart: S–Sn from 2.66 to 3.91 Å. The sheet bends by 0.3 Å across the cell.", "Bader_charges_e": ["Sn +1.07", "S -0.89", "S -0.84"], "one_electron_levels_in_the_gap_eV": {"HSE06": [], "r²SCAN+rVV10 with spin–orbit coupling": ["1.39 (×2): empty"]}, "charge_correction_eV": 1.95, "nearest_atoms": ["Sn 0.09 -0.33 2.75", "S -0.23 2.13 -1.69", "S 0.03 -2.80 3.34", "Sn -1.99 3.25 -0.64", "Sn 0.08 -3.82 1.24", "S 2.12 -0.77 1.15", "S -1.96 -0.66 1.14", "Sn 2.03 3.51 -1.48", "Sn 2.12 -1.08 -1.37", "S -1.75 3.68 1.71", "Sn -1.92 -1.10 -1.38", "S 2.10 3.72 1.11", "S -3.85 1.63 -0.86", "S 3.95 1.47 -1.02", "S -1.90 -5.24 1.07", "S 2.09 -5.19 1.07", "S 0.25 5.91 -0.86", "Sn 4.02 1.09 1.51"], "next_states_found": [{"higher_by_eV": {"HSE06": 0.11}, "net_spin_μB": 0, "structure": "One Sn lies 1.13 Å outwards and 1.28 Å sideways from a site of Sn, with 3 S at 2.54, 2.62 and 2.64 Å. From it, that site's other neighbours are 1 S at 4.23 Å. One S lies 1.87 Å beyond the sheet's outer plane of atoms, in line with a site of S on the sheet's far side along the normal, with 2 Sn at 2.34 and 2.54 Å. Of the host's atoms, these have drawn together: S–Sn from 3.37 to 2.47 Å and S–Sn from 3.37 to 2.76 Å. Of the host's atoms, these have drawn apart: S–Sn from 2.66 to 3.97 Å. The sheet bends by 0.3 Å across the cell."}, {"higher_by_eV": {"HSE06": 0.16}, "net_spin_μB": 0, "structure": "One S lies 1.02 Å beyond the sheet's outer plane of atoms, with 1 S at 2.07 Å and 1 Sn at 2.44 Å. The sheet bends by 0.2 Å across the cell."}]}, {"charge": 1, "method": "HSE06", "net_spin_μB": 1, "structure": "One Sn lies 1.17 Å outwards and 1.24 Å sideways from a site of Sn, with 3 S at 2.55 and 2.61 (×2) Å. From it, that site's other neighbours are 1 S at 4.38 Å. One S lies 1.88 Å beyond the sheet's outer plane of atoms, in line with a site of S on the sheet's far side along the normal, with 2 Sn at 2.34 and 2.55 Å.", "largest_moments_μB": ["Sn 0.35", "S 0.18", "S 0.10", "S 0.09", "S 0.05", "S 0.05"], "Bader_charges_e": ["Sn +1.06", "S -0.86"], "one_electron_levels_in_the_gap_eV": {"HSE06": ["0.89: down, empty, 55% on S, 45% on Sn"], "r²SCAN+rVV10 with spin–orbit coupling": ["0.19: empty", "1.76 (×2): empty"]}, "charge_correction_eV": 0.48, "nearest_atoms": ["Sn 0.00 0.41 2.64", "S -0.01 -2.05 3.33", "Sn 0.01 -3.11 1.24", "S 2.06 -0.08 1.12", "S -2.07 -0.08 1.11", "S -0.03 2.28 -1.31", "S -1.95 4.38 1.38", "S 2.01 4.36 1.11", "Sn -1.87 3.86 -1.04", "S -1.98 -4.53 1.10", "S 2.00 -4.51 1.09", "Sn 3.94 1.76 1.48", "Sn -3.95 1.73 1.54"], "next_states_found": [{"higher_by_eV": {"HSE06": 0.06}, "net_spin_μB": 1, "structure": "One Sn lies 1.12 Å outwards and 1.24 Å sideways from a site of Sn, with 3 S at 2.55 and 2.61 (×2) Å. From it, that site's other neighbours are 1 S at 4.12 Å. One S lies 1.87 Å beyond the sheet's outer plane of atoms, in line with a site of S on the sheet's far side along the normal, with 2 Sn at 2.34 and 2.55 Å."}]}, {"charge": 0, "method": "HSE06", "net_spin_μB": 0, "structure": "One Sn lies 0.66 Å outwards and 0.89 Å sideways from a site of Sn, with 3 S at 2.63 (×2) and 2.68 Å. From it, that site's other neighbours are 1 S at 3.09 Å. One S lies 1.77 Å beyond the sheet's outer plane of atoms, with 2 Sn at 2.33 and 2.68 Å.", "Bader_charges_e": ["Sn +1.06", "S -0.87"], "one_electron_levels_in_the_gap_eV": {"HSE06": [], "r²SCAN+rVV10 with spin–orbit coupling": []}, "nearest_atoms": ["Sn 0.00 1.23 2.15", "S 0.00 -1.23 3.23", "S 0.00 2.43 -0.70", "Sn 0.00 -2.48 1.26", "S 2.19 0.29 1.02", "S -2.19 0.29 1.02", "S 2.00 4.79 1.15", "S -2.00 4.79 1.15", "Sn 1.84 4.17 -1.34", "Sn -1.83 4.17 -1.34", "S -1.96 -3.96 1.14", "S 1.96 -3.96 1.14"], "next_states_found": [{"higher_by_eV": {"HSE06": 0.01}, "net_spin_μB": 0, "structure": "One Sn lies 1.07 Å outwards and 1.13 Å sideways from a site of Sn, with 3 S at 2.57 and 2.60 (×2) Å. From it, that site's other neighbours are 1 S at 4.01 Å. One S lies 1.87 Å beyond the sheet's outer plane of atoms, bridging two atoms, with 2 Sn at 2.35 and 2.57 Å."}]}, {"charge": -1, "method": "HSE06", "net_spin_μB": 1, "structure": "One Sn lies 1.28 Å outwards and 1.22 Å sideways from a site of Sn, with 3 S at 2.50 and 2.65 (×2) Å. From it, that site's other neighbours are 1 S at 4.31 Å. One S lies 2.19 Å beyond the sheet's outer plane of atoms, bridging two atoms, with 2 Sn at 2.50 Å. The sheet bends by 0.1 Å across the cell.", "largest_moments_μB": ["Sn 0.25", "S 0.23", "S 0.20", "S 0.07", "S 0.07"], "Bader_charges_e": ["Sn +1.00", "S -0.93"], "one_electron_levels_in_the_gap_eV": {"HSE06": ["0.81: up, filled, 63% on S, 37% on Sn", "1.73: down, empty, 60% on S, 40% on Sn"], "r²SCAN+rVV10 with spin–orbit coupling": ["0.07 (×2): filled", "0.71: filled", "1.23: empty"]}, "charge_correction_eV": 0.59, "nearest_atoms": ["Sn 0.00 0.37 2.59", "S 0.00 -1.95 3.53", "Sn 0.00 -2.87 1.21", "S 1.99 -0.31 0.98", "S -1.99 -0.31 0.98", "S 0.00 1.94 -1.42", "S 1.96 4.18 0.94", "S -1.96 4.18 0.94", "Sn 3.86 1.55 1.37", "Sn -3.86 1.55 1.37"], "next_states_found": [{"higher_by_eV": {"HSE06": 0.21}, "net_spin_μB": 1, "structure": "One Sn lies 1.10 Å outwards and 1.14 Å sideways from a site of Sn, with 3 S at 2.50, 2.63 and 2.76 Å. From it, that site's other neighbours are 2 S at 4.04 and 4.21 Å. One S lies 2.21 Å beyond the sheet's outer plane of atoms, bridging two atoms, with 2 Sn at 2.50 Å. The sheet bends by 0.2 Å across the cell."}]}, {"charge": -2, "method": "HSE06", "net_spin_μB": 0, "structure": "One Sn lies 1.38 Å outwards and 1.18 Å sideways from a site of Sn, with 3 S at 2.45 and 2.69 (×2) Å. From it, that site's other neighbours are 1 S at 4.43 Å. One S lies 2.43 Å beyond the sheet's outer plane of atoms, bridging two atoms, with 2 Sn at 2.45 and 2.58 Å. Of the host's atoms, these have drawn apart: S–Sn from 2.57 to 3.17 Å. The sheet bends by 0.2 Å across the cell.", "Bader_charges_e": ["Sn +0.96", "S -1.05"], "one_electron_levels_in_the_gap_eV": {"HSE06": ["0.03: filled, 65% on S, 35% on Sn", "0.49: filled, 63% on S, 37% on Sn"], "r²SCAN+rVV10 with spin–orbit coupling": ["0.04 (×2): filled", "0.47 (×2): filled"]}, "charge_correction_eV": 2.33, "nearest_atoms": ["Sn 0.00 0.34 2.68", "S 0.00 -1.86 3.77", "Sn 0.00 -2.82 1.38", "S 1.94 -0.43 0.99", "S -1.94 -0.43 0.99", "S 0.00 1.82 -1.50", "S -1.95 4.10 0.92", "S 1.95 4.10 0.92", "Sn 3.81 1.41 1.37", "Sn -3.81 1.41 1.37"], "next_states_found": [{"higher_by_eV": {"HSE06": 0.01}, "net_spin_μB": 0, "structure": "One Sn lies 0.98 Å outwards and 0.68 Å sideways from a site of Sn, with 2 S at 2.45 and 2.61 Å. From it, that site's other neighbours are 2 S at 3.76 and 3.86 Å. One S lies 2.55 Å beyond the sheet's outer plane of atoms, bridging two atoms, with 2 Sn at 2.45 and 2.58 Å. Of the host's atoms, these have drawn apart: S–Sn from 2.57 to 3.22 Å."}]}], "lowest_neutral_shapes_of_the_search": [{"method": "r²SCAN+rVV10, roughly, in the small cell", "above_the_lowest_eV": 0.0, "net_spin_μB": 0, "structure": "One S lies 1.80 Å beyond the sheet's outer plane of atoms, with 2 Sn at 2.33 and 2.71 Å. Of the host's atoms, these have drawn apart: S–Sn from 2.57 to 3.09 Å."}, {"method": "r²SCAN+rVV10, roughly, in the small cell", "above_the_lowest_eV": 0.3, "net_spin_μB": 0, "structure": "One S lies 1.77 Å beyond the sheet's outer plane of atoms, with 2 Sn at 2.31 and 2.91 Å. Of the host's atoms, these have drawn together: S–Sn from 3.31 to 2.79 Å. Of the host's atoms, these have drawn apart: S–Sn from 2.67 to 3.63 Å."}, {"method": "r²SCAN+rVV10, roughly, in the small cell", "above_the_lowest_eV": 0.37, "net_spin_μB": 0, "structure": "One S lies 0.83 Å beyond the sheet's outer plane of atoms, with 1 S at 2.05 Å and 2 Sn at 2.77 and 2.80 Å. The sheet bends by 0.2 Å across the cell."}], "run_times": ["r²SCAN+rVV10 single point in our DFT code (48 atoms): 20 s on 4 vCPUs (AMD EPYC).", "r²SCAN+rVV10 rough relaxations of the search, up to eight in turn, in our DFT code, 17 runs (49 atoms): 72 to 2,438 s each on 4 vCPUs (AMD EPYC, Intel Xeon).", "relaxations with a learned potential, and not DFT (49 atoms): 9 s on one shared H100.", "relaxations with the learned potential PET-MAD, and not DFT (49 atoms): 264 s on 16 vCPUs (AMD EPYC).", "r²SCAN+rVV10 single point in our DFT code, 7 runs (100 to 101 atoms): 26 to 173 s each on 16 vCPUs (AMD EPYC, Intel Xeon).", "r²SCAN+rVV10 relaxation in our DFT code, 17 runs (101 atoms): 49 to 378 s each on 16 vCPUs (AMD EPYC, Intel Xeon).", "HSE06 single point in our DFT code (100 atoms): 14 s on one H100.", "HSE06 relaxation in our DFT code, 17 runs (101 atoms): 11 to 23 s each on one H200.", "HSE06 relaxation in our DFT code, 4 runs (101 atoms): 127 to 865 s each on 16 vCPUs (AMD EPYC, Intel Xeon).", "HSE06 search for a lower electronic state in our DFT code, 5 runs (101 atoms): 23 to 33 s each on one H200.", "r²SCAN+rVV10 search for a lower electronic state in our DFT code, 7 runs (101 atoms): 77 to 368 s each on 16 vCPUs (AMD EPYC, Intel Xeon).", "screened hybrid single point in our DFT code (100 atoms): 29 s on one H100.", "screened hybrid single point with a search for a lower electronic state in our DFT code, 5 runs (101 atoms): 32 to 84 s each on one H200.", "rev-vdW-DF2 single point in our DFT code (100 atoms): 29 s on 16 vCPUs (AMD EPYC).", "rev-vdW-DF2 relaxation with a search for a lower electronic state in our DFT code, 5 runs (101 atoms): 57 to 377 s each on 16 vCPUs (AMD EPYC, Intel Xeon).", "r²SCAN+rVV10 spin–orbit single point in our DFT code (100 atoms): 15 s on one H200.", "r²SCAN+rVV10 spin–orbit single point with a search for a lower electronic state in our DFT code, 5 runs (101 atoms): 10 to 26 s each on one H200.", "HSE06 search for a lower electronic state in our DFT code, 2 runs (101 atoms): 582 to 641 s each on 32 vCPUs (Intel Xeon)."]}